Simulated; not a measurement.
{"formula": "Gd2O3", "space_group": "C2/m", "property": "dielectric response", "method": {"name": "r²SCAN finite displacements for the vibrations and the Born charges, by forces and Berry phases, and HSE06 perturbation theory for the electronic permittivity, at 0 K, in its magnetic order", "program": "dft", "known_error": "In our tests of this method on magnetic insulators in which HSE06 gave a value, most of them with a U, the electronic permittivity was typically 5% from the measured one (12 crystals, whose mean errors reached 10%), and the static one typically 7% (15, many measured at room temperature, whose mean errors reached 21%)."}, "notes": ["The indices and the reflectance, at normal incidence, hold well below the gap and above the vibrations, and the polarisability is by Clausius and Mossotti's relation. A single permittivity is a mean over directions, and the single index and the reflectance follow from the mean electronic permittivity. The principal indices are listed lowest first, and the birefringence is their spread.", "Tensors have x along a and y in the plane of a and b, and a Born tensor is that of the atom at its site's listed position, with a row for each direction of the field. An element's sites are numbered in the structure's order.", "The listed frequencies are harmonic, at Γ and transverse, with each degenerate set given once. Stability away from Γ wasn't calculated.", "The remaining notes are on the crystal's structure and ground state.", "A real form can lie above another if it is made at high pressure or temperature. DFT can also misrank two forms, as r²SCAN puts rutile above anatase, and hcp Co above bcc.", "The gap in r²SCAN is typically 20 to 30% too narrow, by our tests.", "r²SCAN can choose the wrong magnetic order, or give one to a crystal that really has none."], "caution": "Some of these results are doubtful; see the notes after them.", "values": {"static_permittivity": 24.3, "electronic_permittivity": 4.05, "ionic_permittivity": 20.3, "refractive_index": 2.01, "principal_refractive_indices": [1.989, 2.023, 2.028], "birefringence": 0.039, "reflectance_below_the_gap": 0.113, "electronic_polarisability_Å3_per_formula_unit": 8.71, "static_permittivity_tensor": [[27.9, 0, -6.2], [0, 20.2, 0], [-6.2, 0, 24.9]], "electronic_permittivity_tensor": [[3.96, 0, 0.02], [0, 4.11, 0], [0.02, 0, 4.09]], "born_charges_e": [{"site": "Gd1", "mean": 3.86, "tensor": [[3.78, 0, 0.04], [0, 3.93, 0], [-0.02, 0, 3.87]]}, {"site": "Gd2", "mean": 3.87, "tensor": [[3.67, 0, -0.26], [0, 3.8, 0], [-0.22, 0, 4.13]]}, {"site": "Gd3", "mean": 3.92, "tensor": [[3.78, 0, 0.4], [0, 4.12, 0], [0.4, 0, 3.85]]}, {"site": "O1", "mean": -2.56, "tensor": [[-2.25, 0, 0.05], [0, -2.83, 0], [0.11, 0, -2.59]]}, {"site": "O2", "mean": -2.59, "tensor": [[-2.46, 0, 0.38], [0, -2.67, 0], [0.34, 0, -2.66]]}, {"site": "O3", "mean": -2.57, "tensor": [[-2.36, 0, -0.49], [0, -2.6, 0], [-0.51, 0, -2.75]]}, {"site": "O4", "mean": -2.61, "tensor": [[-2.86, 0, -0.07], [0, -2.38, 0], [-0.03, 0, -2.58]]}, {"site": "O5", "mean": -2.6, "tensor": [[-2.43, 0, -0.03], [0, -2.78, 0], [-0.01, 0, -2.58]]}], "infrared_active_frequencies_cm-1": [70, 70, 98, 102, 129, 169, 205, 239, 239, 267, 275, 285, 341, 354, 386, 394, 416, 440, 512, 543, 574], "permittivity_that_each_adds": [4.31, 0.53, 0.11, 0.49, 1.29, 1.69, 1.68, 3.57, 1.01, 2.87, 0.06, 0.55, 0.12, 1.11, 0.24, 0.13, 0.23, 0.13, 0.1, 0.03, 0.01], "other_optical_frequencies_cm-1": [68, 84, 97, 108, 115, 119, 154, 173, 217, 252, 256, 289, 372, 374, 403, 404, 419, 436, 473, 575, 588], "highest_polar_longitudinal_frequency_cm-1": 616}, "measured": ["Measured on Gd2O3 (Ia-3): electronic permittivity 4.4 (square of refractive index).", "Measured on Gd2O3 (phase not stated): electronic permittivity 4.4 (from n squared).", "Measured on Gd2O3 (Ia-3): highest zone-centre phonon 569 cm⁻¹ (powder, Raman).", "Measured: refractive index 2.04 (B-type, at 589 nm, only one index listed).", "Measured: refractive index 2.04 (B, at 589 nm).", "Measured on Gd2O3 (Ia-3): static permittivity 23.", "Measured on Gd2O3 (Ia-3): static permittivity 16.", "Measured on Gd2O3 (cubic, Ia-3): static permittivity 13.6 (bulk value)."], "structure": {"cell": {"a": 14.129, "b": 3.563, "c": 8.756, "beta": 100.1}, "sites": [["Gd", "4i", 0.1349, 0, 0.4883], ["Gd", "4i", 0.1905, 0, 0.1376], ["Gd", "4i", 0.4669, 0, 0.187], ["O", "2a", 0, 0, 0], ["O", "4i", 0.0281, 0, 0.6565], ["O", "4i", 0.2952, 0, 0.3756], ["O", "4i", 0.3249, 0, 0.029], ["O", "4i", 0.3719, 0, 0.7166]], "relaxed_in": "r²SCAN", "starting_structure": "a calculated one from the Materials Project"}, "ground_state": {"method": "r²SCAN", "program": "dft", "energy_above_hull_meV_per_atom": 21, "magnetic_order": "antiferromagnetic"}, "notes_on_the_results": {"notes": ["Perturbation theory here doesn't take r²SCAN with spin, so the electronic permittivity is HSE06's, on the same structure. The field's k-mesh was a little too coarse. So HSE06's response is corrected by half of the change that PBEsol shows from that mesh to a converged one, since HSE06's electronic permittivity changed by about that share in our tests. Uncorrected, the mean electronic permittivity is 4.02.", "Of the 20.3 that the ions add to the mean permittivity, 4.31 comes from the vibration at 70 cm⁻¹ (kinetic energy 74% Gd and 26% O), 3.57 from that at 239 cm⁻¹ (91% O) and 2.87 from that at 267 cm⁻¹ (88% O and 12% Gd). The polar vibrations' mean frequency, weighted by what each adds and taken over inverse squares, is 122 cm⁻¹.", "The lowest optical vibration's kinetic energy is 94% Gd, and the highest one's 99% O.", "The structure's symmetry forbids piezoelectricity.", "For comparison, the crystal was relaxed again and calculated wholly in PBEsol. Its volume there is 2.4% smaller. That gives a mean electronic permittivity of 4.93 and a static one of 26.2, with the lowest vibration at 67 cm⁻¹. That relaxation, and any run in PBEsol with phonons or Berry phases, count in this record's times, but not in its values.", "The remaining notes are on the crystal's structure and ground state.", "The crystal lies 21 meV per atom above another structure of this formula, a measured one (COD 4004084) in space group Ia-3."]}, "run_times": {"this_property": ["r²SCAN finite-difference Γ-point phonons with their ground state (30 atoms, 24 k-points, spin-polarised): 33 min on 16 vCPUs (AMD EPYC).", "r²SCAN single point with Berry-phase polarisation, 31 runs (30 atoms, 42 k-points, spin-polarised): 1.7 to 5.7 min each on 16 vCPUs (AMD EPYC), summing to 2.0 h.", "HSE06 single point (30 atoms, 8 k-points, spin-polarised): 2.7 min on 16 vCPUs (AMD EPYC).", "HSE06 DFPT permittivity and Born charges with their ground state (30 atoms, 8 k-points, spin-polarised): 15 min on 32 vCPUs (AMD EPYC).", "PBEsol single point (30 atoms, 24 k-points, spin-polarised): 95 s on 4 vCPUs (Intel Xeon).", "PBEsol single point, 2 runs (30 atoms, 108 k-points, spin-polarised): 34 to 56 s each on 16 vCPUs (AMD EPYC).", "PBEsol single point with band energies, 6 runs (30 atoms, 108 k-points, spin-polarised): from 42 s (bands at 15 k-points) to 98 s (bands at 20 k-points) on 16 vCPUs, summing to 7.1 min.", "PBEsol DFPT permittivity and Born charges with their ground state, 2 runs (30 atoms, spin-polarised): 2.7 min (8 k-points) and 7.2 min (24 k-points, 64-point k-mesh for the field's response in a reduced basis) on 16 vCPUs (AMD EPYC).", "PBEsol relaxation (30 atoms, 24 k-points, spin-polarised, 6 steps): 62 s on 16 vCPUs (AMD EPYC).", "PBEsol DFPT Γ-point phonons, permittivity and Born charges with their ground state (30 atoms, 24 k-points, 64-point k-mesh for the field's response in a reduced basis, spin-polarised): 48 min on 16 vCPUs (AMD EPYC).", "Together these used 68 vCPU-hours."]}}